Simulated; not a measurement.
{"formula": "RbSn2VBr8", "space_group": "P-1", "property": "effective masses", "method": {"name": "r²SCAN+U+rVV10 without spin–orbit coupling or phonons, as the bare bands' conductivity masses, averaged over each edge's carriers at 300 K", "program": "The DFT code and BoltzTraP2 26.3.1"}, "notes": ["A carrier's mass is the harmonic mean over directions.", "The distance to the next band is the least at one k-point, among the states within 0.1 eV of the edge.", "A density-of-states mass is that of one band with both spins which would hold as many carriers.", "Spin–orbit coupling on its heavy atoms can change the masses markedly.", "The moments are held in their order, which a real crystal may have lost at 300 K. Another order, even of nearly the same energy, can halve or double a heavy mass.", "These masses can depend strongly on the U, and with the same U two codes differed by a quarter in one of our tests. Real carriers in such a crystal may hop as small polarons, which are left out.", "Coordinates of k are in the reciprocal axes of the conventional cell.", "The remaining notes are on the crystal's structure and ground state.", "In our tests on five chlorides and bromides, the gap in r²SCAN with a U was up to 1.5 eV too narrow.", "r²SCAN+U+rVV10 can choose the wrong magnetic order, or give one to a crystal that really has none."], "caution": "Some of these results are doubtful; see the notes after them.", "values": {"electron_mass_mₑ": 9.1, "electron_masses_by_direction_mₑ": {"at 14° from [1−1−1]": 6.8, "at 25° from the normal to the bc plane": 7.9, "at 20° from [01−1]": 18}, "electron_density_of_states_mass_mₑ": 3.1, "effective_density_of_conduction_states_at_300_K_per_cm3": 1.4e+20, "conduction_bottom_at": "Γ", "distance_to_the_next_conduction_band_of_its_spin_eV": 0.97, "distance_to_the_conduction_bottom_of_the_other_spin_eV": 1.3, "hole_mass_mₑ": 2.8, "hole_masses_by_direction_mₑ": {"at 22° from the normal to the bc plane": 1.9, "at 16° from [11−1]": 2.4, "at 19° from the normal to the ac plane": 8.8}, "hole_density_of_states_mass_mₑ": 4.0, "effective_density_of_valence_states_at_300_K_per_cm3": 2e+20, "valence_top_at": "near k = (0.4, 0.13, −0.51)", "distance_to_the_next_valence_band_of_its_spin_eV": 0.0, "distance_to_the_valence_top_of_the_other_spin_eV": 0.03}, "structure": {"cell": {"a": 7.285, "b": 6.731, "c": 8.269, "alpha": 106.44, "beta": 90.39, "gamma": 89.8}, "sites": [["Rb", "1a", 0, 0, 0], ["Sn", "2i", 0.4408, 0.4802, 0.7366], ["V", "1g", 0, 0.5, 0.5], ["Br", "2i", 0.0648, 0.3901, 0.7738], ["Br", "2i", 0.2446, 0.2485, 0.352], ["Br", "2i", 0.2404, 0.7823, 0.5976], ["Br", "2i", 0.5734, 0.2294, 0.9578]], "relaxed_in": "r²SCAN+U+rVV10 (U = 1 eV on V)", "starting_structure": "a calculated one from the Alexandria database"}, "ground_state": {"method": "r²SCAN+U+rVV10", "program": "dft", "energy_above_hull_meV_per_atom": 40, "magnetic_order": "ferromagnetic", "kind_of_order_is_decided_in_this_method": false}, "notes_on_the_results": {"notes": ["HSE06 puts the valence top near k = (0.44, 0.27, −0.41), so the holes' masses may differ from these.", "The gap of these bands, 0.97 eV, is well under HSE06's, 1.80, but HSE06 can overstate the gaps of such compounds, so either may be the nearer.", "The remaining notes are on the crystal's structure and ground state.", "The crystal's relaxation moved far from the starting structure.", "The magnetic order is undecided, since the lowest states are too close to rank with confidence.", "The gap depends on the order: in r²SCAN+U+rVV10 and on the same k-points, another state, with opposed spins and no net moment, has a gap that is 0.06 eV wider."], "on_the_method": {"known_error": "We have no test on magnets or on bands as narrow as its electrons', whose masses depend strongly on the functional and the U, and whose real carriers often hop as small polarons."}}, "run_times": {"this_property": ["r²SCAN+U+rVV10 single point with band energies, 6 runs (12 atoms, 120 k-points, spin-polarised): from 18 s (bands at 1 k-point) to 80 s (bands at 268 k-points) on 16 vCPUs, summing to 5.0 min.", "BoltzTraP2, band interpolation and Boltzmann transport (12 atoms, 6 bands, 592 irreducible k-points): 10 s on 4 vCPUs (AMD EPYC).", "Together these used 81 vCPU-minutes."]}}